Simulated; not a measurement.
{"formula": "C16H12N4O22Rb2U", "space_group": "P-1", "property": "effective masses", "method": {"name": "r²SCAN+U without spin–orbit coupling or phonons, as the bare bands' conductivity masses, averaged over each edge's carriers at 300 K", "program": "The DFT code and BoltzTraP2 26.3.1"}, "notes": ["A carrier's mass is the harmonic mean over directions.", "The distance to the next band is the least at one k-point, among the states within 0.1 eV of the edge.", "A density-of-states mass gives the effective density of states at 300 K, and can lie under the conductivity mass where a band isn't parabolic.", "Values are capped at 50 mₑ. A heavier mass is only rough, and the interpolation's noise can make it far too light.", "In reality an actinide's 5f bands are much changed by spin–orbit coupling and by correlation, which are left out, so the figures for any edge that is made of them are only a rough guide.", "Coordinates of k are in the reciprocal axes of the conventional cell.", "The remaining notes are on the crystal's structure and ground state.", "In our tests on UO₂, CeO₂ and CeF₃, the gap in r²SCAN+U was about 1 to 3 eV too narrow (against the measured gaps in Chen and Kaltsoyannis, J. Phys. Chem. C 126, 11426, 2022; Lukens et al., Chemical Science, 2023; and Itoh et al., Journal of Luminescence, 2009).", "With spin–orbit coupling a gap in r²SCAN+U is usually too narrow, so it needn't be nearer the real one than the gap without."], "caution": "Some of these results are doubtful; see the notes after them.", "structure": {"cell": {"a": 8.191, "b": 8.743, "c": 10.411, "alpha": 109.5, "beta": 108.27, "gamma": 88.86}, "sites": [["Rb", "2i", 0.0595, 0.2681, 0.4896], ["U", "1a", 0, 0, 0], ["C", "2i", 0.1603, 0.6546, 0.8261], ["C", "2i", 0.1796, 0.9088, 0.3075], ["C", "2i", 0.1875, 0.6243, 0.9649], ["C", "2i", 0.2072, 0.754, 0.2013], ["C", "2i", 0.2509, 0.4871, 0.9971], ["C", "2i", 0.265, 0.3323, 0.8825], ["C", "2i", 0.2759, 0.6188, 0.2334], ["C", "2i", 0.3227, 0.6113, 0.3828], ["O", "2i", 0.0876, 0.7823, 0.8204], ["O", "2i", 0.1235, 0.0166, 0.2527], ["O", "2i", 0.1398, 0.265, 0.778], ["O", "2i", 0.1902, 0.1179, 0.0296], ["O", "2i", 0.217, 0.5631, 0.733], ["O", "2i", 0.211, 0.9209, 0.4354], ["O", "2i", 0.2196, 0.5474, 0.4164], ["O", "2i", 0.4186, 0.2814, 0.9102], ["O", "2i", 0.4522, 0.0302, 0.714], ["O", "2i", 0.4804, 0.6729, 0.4641], ["O", "2i", 0.4924, 0.7166, 0.7225], ["N", "2i", 0.1638, 0.7533, 0.0673], ["N", "2i", 0.2953, 0.4861, 0.1315], ["H", "2i", 0.37, 0.0006, 0.6168], ["H", "2i", 0.4134, 0.3093, 0.2053], ["H", "2i", 0.4209, 0.1744, 0.829], ["H", "2i", 0.3879, 0.6568, 0.7164], ["H", "2i", 0.471, 0.9283, 0.7336], ["H", "2i", 0.4967, 0.678, 0.5668]], "relaxed_in": "r²SCAN+U (U = 1 eV on uranium)", "starting_structure": "a measured one from the Crystallography Open Database"}, "values": {"electron_mass_mₑ": "over 50", "electron_masses_by_direction_mₑ": {"at 16° from b": "over 50", "at 15° from a": "over 50", "normal to the ab plane": "over 50"}, "electron_density_of_states_mass_mₑ": 19, "effective_density_of_conduction_states_at_300_K_per_cm3": 2.1e+21, "conduction_bottom_at": "zone-boundary point k = (0.5, 0.5, −0.5)", "distance_to_the_next_conduction_band_eV": 0.08, "hole_mass_mₑ": 12, "hole_masses_by_direction_mₑ": {"at 16° from [01−1]": 5.5, "at 10° from [1−1−1]": 21, "at 22° from [111]": "over 50"}, "hole_density_of_states_mass_mₑ": 9.9, "effective_density_of_valence_states_at_300_K_per_cm3": 7.8e+20, "valence_top_at": "zone-boundary point k = (0.5, 0.5, −0.5)", "distance_to_the_next_valence_band_eV": 0.02}, "ground_state": {"method": "r²SCAN+U", "program": "dft", "energy_above_hull_meV_per_atom": 136, "magnetic_order": "none"}, "notes_on_the_results": {"notes": ["Electrons, whose edge lies at the zone-boundary point k = (0.5, 0.5, −0.5): 100 mₑ at 16° from b, 630 at 15° from a and 9700 normal to the ab plane, with a harmonic mean of 260. Their density-of-states mass, with all bands and valleys, is 19.3 mₑ. At the edge's own wavevector, the next band lies 0.11 eV higher. Among the states within 0.1 eV of the edge, that vertical distance falls to about 0.08 eV.", "Holes, whose edge lies at the zone-boundary point k = (0.5, 0.5, −0.5): 5.54 mₑ at 16° from [01−1], 20.6 at 10° from [1−1−1] and 89 at 22° from [111], with a harmonic mean of 12.5. Their density-of-states mass, with all bands and valleys, is 9.89 mₑ. At the edge's own wavevector, the next band lies 0.09 eV lower. Among the states within 0.1 eV of the edge, that vertical distance falls to about 0.02 eV."], "on_the_method": {"known_error": "We have no test on bands as narrow as its electrons' and holes', whose masses depend strongly on the functional and the U, and whose real carriers often hop as small polarons."}}, "run_times": {"this_property": ["r²SCAN+U single point with band energies, 2 runs (57 atoms, 72 k-points): 42 s (bands at 1 k-point) and 57 s (bands at 50 k-points) on 16 vCPUs (AMD EPYC).", "r²SCAN+U single point with band energies, 3 runs (57 atoms, 72 k-points): from 3.0 min (bands at 288 k-points) to 3.4 min (bands at 320 k-points) on 32 vCPUs (Intel Xeon), summing to 9.7 min.", "BoltzTraP2, band interpolation and Boltzmann transport (57 atoms, 14 bands, 302 irreducible k-points): 4 s on 4 vCPUs (AMD EPYC).", "Together these used 5.6 vCPU-hours."]}}